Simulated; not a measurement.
{"series": "Wet etching by water, with 4 further water molecules: Si–NH₂, with NH₂ or OH on the centre", "what_changes": "the number of OH groups on the centre", "about": "These values are gathered from the members' own records, and the series may have further members that aren't given here. A pair of members is compared in the methods that have both. The methods disagree on it if two put it in opposite orders, each by more than any stated margin, and it's otherwise too close to tell if one is within that margin. Signs are counted likewise. A percentage is null where the mean size is within the margin. Agreement between methods doesn't show that they're right.", "quantities": [{"quantity": "the free-energy barrier at 25 °C, in kJ/mol, as the largest rise from the separate reactants, their complex or an intermediate", "methods_and_checks": ["Each cluster is a free molecule, whose name gives the bond that breaks after a dash, or as atoms 1 and 2 of its SMILES, and one step's rate isn't a film's etch rate. The functionals' values are def2-TZVPD single points by PySCF 2.15.1, in SMD water unless another continuum is named, on B3LYP-D4's structures, which a learned potential proposed, and with B3LYP-D4's vibrations. Any CCSD(T) is Psi4 1.11's DLPNO, with MP2's correction to the basis limit and ωB97M-V's solvation. The separate reactants are the cluster alone, and the etchant with its waters, each at 1 mol/L but for water, which is pure. Every method's barrier is along the path whose top is the lowest found by ωB97M-V, though it may start from a minimum beside that path, and every method's highest free energy is on that same path, which needn't be the lowest by the other methods. These calculations missed their check against measurements. ωB97M-V's barriers are 13 kJ/mol (17%) off on average for molecules in water, and order 49 of 53 clearly different pairs rightly, but its differences are about as far off as the measured ones are large. Against films' etch rates it's 27 kJ/mol (30%) off for Si, Ge and their compounds, and 44 (54%) too low for metals' oxides. It orders only 24 of 35 clear pairs of films rightly, and wrongly makes nitride faster than silica in dilute HF, and Ge slower than Si in H₂O₂."], "members": [{"member": "Si(NH₂)₃–NH₂", "note": "Associative.", "ωB97M-V": 75.7, "PBE0-D3(BJ)": 70.4, "r²SCAN-D4": 62.2, "LC-ωPBE-D3(BJ)": 73.6, "CCSD(T)": 84.6, "ωB97M-V in C-PCM": 84.7}, {"member": "Si(OH)₃–NH₂", "note": "Associative.", "ωB97M-V": 55.7, "PBE0-D3(BJ)": 47.7, "r²SCAN-D4": 34.7, "LC-ωPBE-D3(BJ)": 54.1, "CCSD(T)": 64.7, "ωB97M-V in C-PCM": 57.6}], "agreement": {"margin": 4.0, "all methods": {"on_each_member's_sign": {"agree": 2, "disagree": 0}, "on_each_pair's_order": {"agree": 1, "disagree": 0}}, "PBE0-D3(BJ) against ωB97M-V": {"on_each_member's_sign": {"agree": 2, "disagree": 0}, "on_each_pair's_order": {"agree": 1, "disagree": 0}, "mean_difference": -6.65, "mean_absolute_difference_as_percent_of_the_mean_size": 10.1, "mean_absolute_difference_in_changes_between_members_as_percent_of_their_mean_size": 13.5}, "r²SCAN-D4 against ωB97M-V": {"on_each_member's_sign": {"agree": 2, "disagree": 0}, "on_each_pair's_order": {"agree": 1, "disagree": 0}, "mean_difference": -17.2, "mean_absolute_difference_as_percent_of_the_mean_size": 26.3, "mean_absolute_difference_in_changes_between_members_as_percent_of_their_mean_size": 37.5}, "LC-ωPBE-D3(BJ) against ωB97M-V": {"on_each_member's_sign": {"agree": 2, "disagree": 0}, "on_each_pair's_order": {"agree": 1, "disagree": 0}, "mean_difference": -1.85, "mean_absolute_difference_as_percent_of_the_mean_size": 2.8, "mean_absolute_difference_in_changes_between_members_as_percent_of_their_mean_size": 2.5}, "CCSD(T) against ωB97M-V": {"on_each_member's_sign": {"agree": 2, "disagree": 0}, "on_each_pair's_order": {"agree": 1, "disagree": 0}, "mean_difference": 8.95, "mean_absolute_difference_as_percent_of_the_mean_size": 13.6, "mean_absolute_difference_in_changes_between_members_as_percent_of_their_mean_size": 0.5}, "ωB97M-V in C-PCM against ωB97M-V": {"on_each_member's_sign": {"agree": 2, "disagree": 0}, "on_each_pair's_order": {"agree": 1, "disagree": 0}, "mean_difference": 5.45, "mean_absolute_difference_as_percent_of_the_mean_size": 8.3, "mean_absolute_difference_in_changes_between_members_as_percent_of_their_mean_size": 35.5}}}, {"quantity": "the path's highest free energy above the separate reactants at 25 °C, in kJ/mol", "methods_and_checks": ["Each cluster is a free molecule, whose name gives the bond that breaks after a dash, or as atoms 1 and 2 of its SMILES, and one step's rate isn't a film's etch rate. The functionals' values are def2-TZVPD single points by PySCF 2.15.1, in SMD water unless another continuum is named, on B3LYP-D4's structures, which a learned potential proposed, and with B3LYP-D4's vibrations. Any CCSD(T) is Psi4 1.11's DLPNO, with MP2's correction to the basis limit and ωB97M-V's solvation. The separate reactants are the cluster alone, and the etchant with its waters, each at 1 mol/L but for water, which is pure. Every method's barrier is along the path whose top is the lowest found by ωB97M-V, though it may start from a minimum beside that path, and every method's highest free energy is on that same path, which needn't be the lowest by the other methods. These calculations missed their check against measurements. ωB97M-V's barriers are 13 kJ/mol (17%) off on average for molecules in water, and order 49 of 53 clearly different pairs rightly, but its differences are about as far off as the measured ones are large. Against films' etch rates it's 27 kJ/mol (30%) off for Si, Ge and their compounds, and 44 (54%) too low for metals' oxides. It orders only 24 of 35 clear pairs of films rightly, and wrongly makes nitride faster than silica in dilute HF, and Ge slower than Si in H₂O₂."], "members": [{"member": "Si(NH₂)₃–NH₂", "ωB97M-V": 75.7, "PBE0-D3(BJ)": 70.4, "r²SCAN-D4": 62.2, "LC-ωPBE-D3(BJ)": 73.6, "CCSD(T)": 84.6, "ωB97M-V in C-PCM": 84.7}, {"member": "Si(OH)₃–NH₂", "ωB97M-V": 55.7, "PBE0-D3(BJ)": 47.7, "r²SCAN-D4": 34.7, "LC-ωPBE-D3(BJ)": 54.1, "CCSD(T)": 64.7, "ωB97M-V in C-PCM": 57.6}], "agreement": {"margin": 4.0, "all methods": {"on_each_member's_sign": {"agree": 2, "disagree": 0}, "on_each_pair's_order": {"agree": 1, "disagree": 0}}, "PBE0-D3(BJ) against ωB97M-V": {"on_each_member's_sign": {"agree": 2, "disagree": 0}, "on_each_pair's_order": {"agree": 1, "disagree": 0}, "mean_difference": -6.65, "mean_absolute_difference_as_percent_of_the_mean_size": 10.1, "mean_absolute_difference_in_changes_between_members_as_percent_of_their_mean_size": 13.5}, "r²SCAN-D4 against ωB97M-V": {"on_each_member's_sign": {"agree": 2, "disagree": 0}, "on_each_pair's_order": {"agree": 1, "disagree": 0}, "mean_difference": -17.2, "mean_absolute_difference_as_percent_of_the_mean_size": 26.3, "mean_absolute_difference_in_changes_between_members_as_percent_of_their_mean_size": 37.5}, "LC-ωPBE-D3(BJ) against ωB97M-V": {"on_each_member's_sign": {"agree": 2, "disagree": 0}, "on_each_pair's_order": {"agree": 1, "disagree": 0}, "mean_difference": -1.85, "mean_absolute_difference_as_percent_of_the_mean_size": 2.8, "mean_absolute_difference_in_changes_between_members_as_percent_of_their_mean_size": 2.5}, "CCSD(T) against ωB97M-V": {"on_each_member's_sign": {"agree": 2, "disagree": 0}, "on_each_pair's_order": {"agree": 1, "disagree": 0}, "mean_difference": 8.95, "mean_absolute_difference_as_percent_of_the_mean_size": 13.6, "mean_absolute_difference_in_changes_between_members_as_percent_of_their_mean_size": 0.5}, "ωB97M-V in C-PCM against ωB97M-V": {"on_each_member's_sign": {"agree": 2, "disagree": 0}, "on_each_pair's_order": {"agree": 1, "disagree": 0}, "mean_difference": 5.45, "mean_absolute_difference_as_percent_of_the_mean_size": 8.3, "mean_absolute_difference_in_changes_between_members_as_percent_of_their_mean_size": 35.5}}}, {"quantity": "the free energy of the whole reaction with the neutral reagent, between separate molecules with no explicit water at 25 °C, in kJ/mol", "methods_and_checks": ["Each cluster is a free molecule, whose name gives the bond that breaks after a dash, or as atoms 1 and 2 of its SMILES, and one step's rate isn't a film's etch rate. The functionals' values are def2-TZVPD single points by PySCF 2.15.1, in SMD water unless another continuum is named, on B3LYP-D4's structures, which a learned potential proposed, and with B3LYP-D4's vibrations. Any CCSD(T) is Psi4 1.11's DLPNO, with MP2's correction to the basis limit and ωB97M-V's solvation. The separate reactants are the cluster alone, and the etchant with its waters, each at 1 mol/L but for water, which is pure.", "Against eight measured equilibria, ωB97M-V's net reactions are 28 kJ/mol (109%) too favourable for the four in which HF replaces a borate's OH, and 6 (47%) off on average for the rest."], "members": [{"member": "Si(NH₂)₃–NH₂", "ωB97M-V": -51.2, "PBE0-D3(BJ)": -48.8, "r²SCAN-D4": -53.6, "LC-ωPBE-D3(BJ)": -48.7, "CCSD(T)": -50.5, "ωB97M-V in C-PCM": -54.9}, {"member": "Si(OH)₃–NH₂", "ωB97M-V": -44.4, "PBE0-D3(BJ)": -42.2, "r²SCAN-D4": -47.3, "LC-ωPBE-D3(BJ)": -41.1, "CCSD(T)": -44.9, "ωB97M-V in C-PCM": -50.0}], "agreement": {"margin": 4.0, "all methods": {"on_each_member's_sign": {"agree": 2, "disagree": 0}, "on_each_pair's_order": {"agree": 1, "disagree": 0}}, "PBE0-D3(BJ) against ωB97M-V": {"on_each_member's_sign": {"agree": 2, "disagree": 0}, "on_each_pair's_order": {"agree": 1, "disagree": 0}, "mean_difference": 2.3, "mean_absolute_difference_as_percent_of_the_mean_size": 4.8, "mean_absolute_difference_in_changes_between_members_as_percent_of_their_mean_size": 2.9}, "r²SCAN-D4 against ωB97M-V": {"on_each_member's_sign": {"agree": 2, "disagree": 0}, "on_each_pair's_order": {"agree": 1, "disagree": 0}, "mean_difference": -2.65, "mean_absolute_difference_as_percent_of_the_mean_size": 5.5, "mean_absolute_difference_in_changes_between_members_as_percent_of_their_mean_size": 7.4}, "LC-ωPBE-D3(BJ) against ωB97M-V": {"on_each_member's_sign": {"agree": 2, "disagree": 0}, "on_each_pair's_order": {"agree": 1, "disagree": 0}, "mean_difference": 2.9, "mean_absolute_difference_as_percent_of_the_mean_size": 6.1, "mean_absolute_difference_in_changes_between_members_as_percent_of_their_mean_size": 11.8}, "CCSD(T) against ωB97M-V": {"on_each_member's_sign": {"agree": 2, "disagree": 0}, "on_each_pair's_order": {"agree": 1, "disagree": 0}, "mean_difference": 0.1, "mean_absolute_difference_as_percent_of_the_mean_size": 1.3, "mean_absolute_difference_in_changes_between_members_as_percent_of_their_mean_size": 17.6}, "ωB97M-V in C-PCM against ωB97M-V": {"on_each_member's_sign": {"agree": 2, "disagree": 0}, "on_each_pair's_order": {"agree": 1, "disagree": 0}, "mean_difference": -4.65, "mean_absolute_difference_as_percent_of_the_mean_size": 9.7, "mean_absolute_difference_in_changes_between_members_as_percent_of_their_mean_size": 27.9}}}]}